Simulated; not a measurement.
{"formula": "Mg4P6N12S", "space_group": "I-43m", "property": "point defect", "of": {"defect": "interstitial N"}, "method": {"name": "r²SCAN supercell at one k-point, searched from several starting structures in PBEsol, corrected for its size, and set against HSE06's band edges", "program": "VASP 6.6.1, with our DFT code for the band edges and the permittivity, and pydefect 0.10.1 for the correction", "known_error": "This sort of defect wasn't checked systematically, but donors' levels deeper than 0.1 eV were 0.4 eV from measured ones on average, and anion vacancies' 0.6 eV; formation energies were 0.5 eV off for Schottky and Frenkel pairs, nearly all in halides, and a like calculation of neutral oxygen vacancies was 0.8 eV off."}, "notes": ["The remaining notes are on the crystal's structure and ground state.", "The gap in r²SCAN is typically 20 to 30% too narrow, by our tests."], "caution": "Some of these results are doubtful; see the notes after them.", "values": {"host_band_gap_eV": 6.35, "stable_charges": null, "transition_levels": [{"charges": "+1/0", "above_valence_band_eV": 1.77, "below_conduction_band_eV": 4.58}, {"charges": "0/-1", "above_valence_band_eV": 3.42, "below_conduction_band_eV": 2.93}, {"charges": "-1/-3", "above_valence_band_eV": 5.27, "below_conduction_band_eV": 1.08}], "formation_energy_with_fermi_level_at_valence_band_top_eV": {"+1": 2.68, "0": 4.45, "-1": 7.87, "-2": 13.86, "-3": 18.41}, "formation_energy_with_fermi_level_in_mid_gap_eV": 4.45, "growth_for_these_energies": {"favours_the_defect": "most", "chemical_potentials_from_elements_at_0_K_eV": {"N": -1.03}, "in_equilibrium_with": ["N₂ gas at 1000 K and 1 bar"]}, "opposite_growth": {"chemical_potentials_from_elements_at_0_K_eV": {"N": -1.25}, "in_equilibrium_with": ["solid MgS from the Materials Project", "solid MgP₄ from the Materials Project", "solid Mg₂PN₃ from the Materials Project"], "adds_to_formation_energy_eV": 0.22}, "unpaired_electrons": {"+1": 2, "0": 1, "-1": 0, "-3": 0}, "capture_of_a_carrier": {"charge_before": -1, "captures": "hole", "zero_phonon_line_eV": 3.42, "relaxation_energy_eV": 1.33, "mean_phonon_energy_meV": 52, "huang_rhys_factor": 25.7, "classical_barrier_to_nonradiative_capture_eV": 0.82, "emission_peak_if_radiative_eV": 2.09, "emission_width_at_300_K_eV": 0.71}}, "structure": {"cell": {"a": 8.285}, "sites": [["Mg", "8c", 0.1713, 0.1713, 0.1713], ["P", "12d", 0.25, 0.5, 0], ["N", "24g", 0.1428, 0.1428, 0.4173], ["S", "2a", 0, 0, 0]], "relaxed_in": "r²SCAN", "starting_structure": "a measured one from the Crystallography Open Database"}, "ground_state": {"method": "r²SCAN", "program": "our DFT code", "energy_above_hull_meV_per_atom": 0, "magnetic_order": "none"}, "notes_on_the_results": {"notes": ["Charges from +1 to −3 were calculated, in a supercell of 92 atoms whose images lie 11.7 Å apart. There, at one mean-value k-point, away from Γ, VASP relaxed 17 defect structures with PBEsol, and then, with r²SCAN, the best at each charge that the defect held. A relaxation stops, often at its first step in the second functional, once it is predicted to gain under 4 meV more in the first or 8 meV in the second, and that gain is counted. One that runs out of steps may have up to 50 meV left. The size correction (after Kumagai and Oba) uses a static permittivity of 7.4.", "Aligned by the mean electrostatic potential, HSE06's valence-band top lies 0.66 eV below r²SCAN's, and its conduction-band bottom 0.17 eV above r²SCAN's, whose gap is 5.52 eV with the supercell's settings. Unless it is said below, a deep level stays put while those edges move, so its depth changes by that edge's shift.", "The level (−1/−3) takes more than one electron at once (negative U), and there the charge −2 lies 0.72 eV higher.", "At a charge of −3, it has 2 P at 1.78 Å and 2 Mg at 2.26 Å. At a charge of −1, it has 1 S at 1.82 Å and 3 Mg at 2.01 to 2.14 Å, and one S atom has moved 1.1 Å away from it. At a charge of 0, with one unpaired electron and 78% of the atoms' spin on one N, it has 1 S at 1.68 Å and 1 Mg at 2.03 Å, and one S atom has moved 0.8 Å away from it. At a charge of +1, with two unpaired electrons and 90% of the atoms' spin on one N and one S, it has 1 S at 1.57 Å, and one S atom has moved 0.8 Å away from it.", "From its element at 0 K, whatever else that would form, it costs 1.03 eV less.", "At a charge of −1 the defect can capture a hole from the valence-band top, which frees 3.42 eV. The atoms then move, by 4.9 amu^½ Å in mass-weighted distance, and give 1.33 eV to phonons, so the emission peaks at 2.09 eV. Of that relaxation, 0.27 eV is the correction for the cell's size, mostly for the ions' polarisation beyond it. The motion and its forces are only those within the cell. By the forces that set off that motion, the phonons' mean energy is 52 meV, and so the Huang–Rhys factor is 26. That makes the band 0.62 eV wide at half its height in the cold, and 0.71 eV at 300 K. The two states' parabolas cross 0.82 eV up, which is the classical barrier to capture without light. Any error in HSE06's gap passes into these energies. Stiff modes rule the phonons' mean energy, so the Huang–Rhys factor is a lower bound. The hole is taken from its band's edge, though by this method it first traps itself in this crystal, by 0.41 eV, which would lower the zero-phonon line by as much. In our tests in GaN, this method's emission peaks were 0.15 to 0.9 eV too low.", "A separate search, for the crystal's doping limits, found this defect lower, with a formation energy at the valence-band top of 2.50 eV at a charge of +2. So which charges are stable isn't settled, nor is any level or energy that this undercuts.", "These numbers aren't settled, and are only for information. The charges that came out stable are +1, 0, −1 and −3.", "N₂ is taken as no richer than at 1000 K and 1 bar, and all else is at 0 K. With the Fermi level less than 0.22 eV below the conduction-band bottom its energy is below zero, so it would form until it had pushed the Fermi level back.", "The size correction reaches 1.9 eV, so the energy at a charge of −3 is less sure. Each charge's spin was chosen at a k-point that splits degenerate levels, and in PBEsol unless another came close there, so a higher one may be the true one. Only its likeliest places were calculated, so a lower one may have been missed. Only the nearest neighbours are listed, so longer bonds may be left out. HSE06 often makes so wide a gap too narrow, by a few tenths of an eV or, in the widest, by over 2 eV, so levels may lie further from one edge or both than is given, and one just inside the true gap may be missed. The edges' error also passes into the formation energies of charged states, and of those with a shallow or localised carrier."]}, "run_times": {"this_property": ["Our DFT code, r²SCAN single point (23 atoms, 32 k-points): 11 s on 4 vCPUs (AMD EPYC).", "Our DFT code, HSE06 single point with band energies (23 atoms, 3×3×3 k-mesh, bands at 2 k-points): 33 s on 16 vCPUs (AMD EPYC).", "Our DFT code, r²SCAN single point with band energies (23 atoms, 4×4×4 k-mesh, bands at 4 k-points): 13 s on 4 vCPUs (AMD EPYC).", "Our DFT code, r²SCAN DFPT Γ-point phonons, permittivity and Born charges with their ground state (23 atoms, 32 k-points, further k-points of its own for the field's response): 92 s on 16 vCPUs (Intel Xeon).", "pydefect, finite-size charge corrections, 20 runs: 2 to 3 s each on 4 vCPUs, summing to 47 s.", "Its runs, timed or not, include those on the perfect crystal, and any on an element, but not those behind its hull of competing phases."]}}